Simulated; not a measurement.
{"formula": "ZnInGeAs3", "space_group": "Cm", "property": "point defect", "of": {"defect": "Sn on In's site"}, "method": {"name": "HSE06 supercell at one k-point, with the atoms held where r²SCAN+rVV10 left them after a search in PBEsol, and corrected for its size", "program": "VASP 6.6.1, with our DFT code for the band gap and the permittivities, and pydefect 0.10.1 for the correction", "known_error": "Twenty donors' levels were 0.13 eV from measured ones on average, but the eight deeper than 0.1 eV were 0.3 off and the worst 1.2; those tests had no host whose gap r²SCAN closes."}, "notes": ["A shallow level's depth isn't the hybrid's own, since the model takes its mass and permittivity from the study in r²SCAN."], "caution": "Some of these results are doubtful; see the notes after them.", "structure": {"cell": {"a": 13.531, "b": 4.082, "c": 5.804, "beta": 115.29}, "sites": [["Zn", "2a", 0, 0, 0], ["In", "2a", 0.3321, 0, 0.3172], ["Ge", "2a", 0.662, 0, 0.6373], ["As", "2a", 0.1545, 0, 0.8793], ["As", "2a", 0.5065, 0, 0.229], ["As", "2a", 0.8328, 0, 0.5982]], "relaxed_in": "r²SCAN+rVV10", "starting_structure": "a calculated one from the Alexandria database"}, "values": {"host_band_gap_eV": 0.3, "stable_charges": [1, 0], "transition_levels": [{"charges": "+1/0", "above_valence_band_eV": 0.3, "below_conduction_band_eV": 0.0, "kind": "shallow donor"}]}, "ground_state": {"method": "r²SCAN+rVV10", "program": "our DFT code", "energy_above_hull_meV_per_atom": 26, "magnetic_order": "none"}, "notes_on_the_results": {"notes": ["Charges from +1 to −3 were calculated, in a supercell of 48 atoms whose images lie 10.0 Å apart. There, at one mean-value k-point, away from Γ, VASP relaxed 21 defect structures with PBEsol, and then, with r²SCAN+rVV10, the best at each charge that the defect held. A relaxation stops, often at its first step in the second functional, once it is predicted to gain under 4 meV more in the first or 8 meV in the second, and that gain is counted. One that runs out of steps may have up to 50 meV left. The size correction (after Kumagai and Oba) uses a static permittivity of 14.4 to 15.1 by axis, from our DFT code's perturbation theory with r²SCAN. That functional gives this crystal next to no gap, so the permittivity is a rough one, from a coarse k-mesh that avoids the points of high symmetry.", "VASP then ran HSE06 on two of the defect's structures and on the perfect cell, with the atoms held. Those are the states that were stable in r²SCAN or might become so, and the hybrid hasn't tested any other charge. The valence-band top is the perfect cell's highest level, moved by r²SCAN's step from its k-point to the true top, and the gap of 0.3 eV is HSE06's by our DFT code.", "As the Fermi level rises through the gap, the defect's charge goes from +1 to 0. (+1/0) is shallow: no deeper state of its electron was found, and a hydrogen-like model with a calculated band mass of 0.069 free-electron masses binds it by under 0.01 eV. No negative state was found to be stable in the gap.", "Counting from the valence-band top, the study from r²SCAN+rVV10's energies, in the same gap, has (+1/0) shallow, under 0.01 eV from the conduction-band bottom by a hydrogen-like model.", "At a charge of +1, it has 4 As at 2.60 to 2.66 Å, where In had 4 As at 2.61 to 2.65 Å.", "With so narrow a gap in r²SCAN the bands are far from parabolic, so the band mass is rough, and so is a shallow level's depth. Only the nearest neighbours are listed, so longer bonds may be left out.", "In r²SCAN+rVV10 the crystal's bands meet or nearly do, so its step to the valence-band top is rough.", "The remaining notes are on the crystal's structure and ground state.", "The ground state's bands, in r²SCAN+rVV10, touch or overlap only slightly, and that functional can close a real gap."]}, "run_times": {"this_property": ["Our DFT code, r²SCAN single point, 2 runs (6 atoms): 9 s (64 k-points) and 33 s (576 k-points) on 4 vCPUs.", "Our DFT code, r²SCAN single point with band energies, 2 runs (6 atoms, 320 k-points): 16 s (bands at 414 k-points) and 26 s (bands at 1,353 k-points) on 16 vCPUs (AMD EPYC).", "Our DFT code, r²SCAN single point with band energies, 2 runs (6 atoms): 9 s (135 k-points, bands at 4 k-points) and 12 s (320 k-points, bands at 15 k-points) on 4 vCPUs (AMD EPYC).", "Our DFT code, HSE06 single point with band energies, 4 runs (6 atoms, 135 k-points): from 96 s (bands at 4 k-points) to 2.7 min (bands at 6 k-points) on 16 vCPUs (AMD EPYC), summing to 9.1 min.", "Our DFT code, r²SCAN DFPT permittivity and Born charges with their ground state (6 atoms, 72 k-points): 81 s on 16 vCPUs (AMD EPYC).", "Our DFT code, r²SCAN DFPT Γ-point phonons with their ground state (6 atoms, 72 k-points): 6.0 min on 16 vCPUs (AMD EPYC).", "pydefect, finite-size charge corrections, 23 runs: 2 to 3 s each on 4 vCPUs, summing to 47 s.", "Its runs, timed or not, include those on the perfect crystal, and the semilocal search for the defect's structures."]}}